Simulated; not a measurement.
{"formula": "Ba2In2O5", "space_group": "I-42m", "property": "Bader charges", "method": {"name": "r²SCAN, with Bader's analysis of the density", "program": "our DFT code", "known_error": "In our tests on over 100 crystals, our DFT code's and VASP's mean charges of an element differed by 0.01 e in the median, and by about 0.3 e at most, in perchlorates, where our DFT code's match a calculation with all the electrons."}, "notes": ["A Bader charge is not an oxidation state: in a salt it's usually smaller, and in an alloy it also counts how the atoms share the space.", "Our own script averages the atoms' charges, and gives any maximum of the density on a bond between two like atoms of a non-metal or metalloid to those atoms.", "The remaining notes are on the crystal's structure and ground state.", "The gap of an oxide of Zn, Cd, In or tetravalent Sn in r²SCAN is often half the real one."], "caution": "The crystal's structure or ground state is in some doubt; see the notes after the results.", "structure": {"cell": {"a": 5.813, "c": 9.261}, "sites": [["Ba", "4c", 0, 0.5, 0], ["In", "4e", 0, 0, 0.2228], ["O", "2a", 0, 0, 0], ["O", "8i", 0.2252, 0.2252, 0.3172]], "relaxed_in": "r²SCAN", "starting_structure": "a calculated one from the Alexandria database"}, "values": {"mean_charges_e": {"Ba": 1.55, "In": 1.83, "O": -1.35}, "mean_basin_volumes_Å3": {"Ba": 25.1, "In": 13.9, "O": 15.7}}, "ground_state": {"method": "r²SCAN", "program": "our DFT code", "energy_above_hull_meV_per_atom": 71, "magnetic_order": "none"}, "notes_on_the_results": {"notes": ["The remaining notes are on the crystal's structure and ground state.", "Another structure of this formula, one from the Materials Project in space group Ima2, lies 70 meV per atom below the crystal."]}, "run_times": {"this_property": ["Our DFT code, r²SCAN single point with Bader charges (9 atoms, 245 k-points): 14 s on 4 vCPUs (AMD EPYC)."]}}